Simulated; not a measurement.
{"formula": "Ba2PdCu3Ge4", "space_group": "P-4m2", "property": "optical response and colour of a metal", "method": {"name": "r²SCAN", "program": "dft", "known_error": "In our tests on 21 metals, its reflectance near 633 nm missed the measured one by 4 percentage points in the median, but by 19 to 28 in copper, TiN and AuAl₂, and in an earlier test by 38 in VN."}, "notes": ["The spectrum is that of independent particles, without local fields or spin–orbit coupling. The free electrons' damping isn't calculated, but taken as 0.1 eV. The transitions between bands are smeared by 0.1 eV, and their lifetimes, which would smooth peaks and dips, are left out.", "A reflectance is a flat surface's at normal incidence, and the colour is that of its mirror reflection in daylight. They and ε are means over polarisations. The film is free-standing and has that mean ε, and the sunlight is AM1.5G. The sphere is far smaller than the wavelength, and a value for a range is a mean over photon energy. The dip is the lowest clear local minimum from 390 to 750 nm, and its place is only rough.", "r²SCAN puts the filled d bands of Cu too high, so any transitions from them begin too low, in a true metal by some tenths of an eV.", "The lowest plasmon is taken as the first energy at which ε₁ rises through zero with an ε₂ under 2, or under 5 if that zero is sharp. The strongest peak of energy loss can lie far higher. Over 8 eV ε₁ often grazes zero, so the plasmon can be many eV wide, and another zero could have counted. Its energy hasn't been tested against measurement."], "values": {"unscreened_plasma_energy_of_free_electrons_eV": 4.69, "least_unscreened_plasma_energy_over_polarisations_eV": 2.28, "polarisation_of_plasmon_and_onset": "across c", "lowest_plasmon_eV": 12.29, "interband_onset_eV": null, "reflectance_percent": {"450 nm": 34, "550 nm": 55, "633 nm": 62, "650 nm": 62}, "permittivity_at_633_nm": {"ε1": -7.9, "ε2": 12}, "dip_in_reflectance": {"wavelength_nm": 460, "reflectance_percent": 32}, "interband_ε2": {"0.5 eV": 57, "0.75 eV": 36, "1 eV": 29, "1.25 eV": 26, "1.5 eV": 16, "2 eV": 11, "3 eV": 8.9, "5 eV": 7.0}, "plasmonic_quality_−ε1/ε2_at_633_nm": 0.64, "colour_CIELAB": {"L*": 78, "a*": 4, "b*": 22, "C*": 23}, "sunlight_absorbed_by_an_opaque_piece_percent": 39, "daylight_through_a_10_nm_film_percent": 45, "width_of_hyperbolic_range_eV": 0.0, "absorption_of_a_small_sphere_in_water_um2_per_um3": {"400 to 700 nm": 26, "700 to 1350 nm": 5.7}, "mean_interband_ε2_from_800_to_2500_nm": 31}, "structure": {"cell": {"a": 4.424, "c": 10.431}, "sites": [["Ba", "2g", 0, 0.5, 0.2511], ["Pd", "1a", 0, 0, 0], ["Cu", "1b", 0.5, 0.5, 0], ["Cu", "2g", 0, 0.5, 0.6185], ["Ge", "1c", 0.5, 0.5, 0.5], ["Ge", "1d", 0, 0, 0.5], ["Ge", "2g", 0, 0.5, 0.8831]], "relaxed_in": "r²SCAN", "starting_structure": "a calculated one from the Alexandria database"}, "ground_state": {"method": "r²SCAN", "program": "dft", "energy_above_hull_meV_per_atom": 76, "magnetic_order": "none"}, "notes_on_the_results": {"notes": ["The free electrons' plasma energy is 4.69 eV (5.5 across c and 2.3 along c). The plasmon is given for light polarised across c, where the crystal conducts best. That polarisation's ε₁ first rises through zero at 2.59 eV, but with an ε₂ of 6.8 that is too damped to count as a plasmon. The lowest zero that is sharp, or has little loss, is the plasmon at 12.29 eV.", "Up to 8 eV, the mean ε₂ of the transitions between bands has a local peak of 9.8 at 3.6 eV. For light polarised across c, the ε₂ of the transitions between bands is already over 1 at 0.3 eV, the lowest energy that is looked at, so no onset is given. A clear window, in which it stays under 1 just above the plasmon, is looked for only where the plasmon lies under 5 eV.", "At 633 nm, depending on the polarisation, it reflects 64% across c and 59% along c, a contrast of 5 points.", "Between 0.5 and 5 eV, a small sphere of it in water absorbs with its most prominent peak at 2.39 eV, where its cross-section for each volume is 40 μm² per μm³ and ε is −2.9 + 6.2i for the polarisation that absorbs most. By 5 eV that cross-section has risen further, to 70. The sphere's plasmon needs ε₁ near −3.5 and a small ε₂.", "From 3.57 eV to 4.80 eV, ε₁ is negative for one polarisation and positive for another, and that is the widest of several such stretches. But to count as hyperbolic it has to be larger in size than ε₂ in both, and no such range is 0.05 eV wide. Within that stretch it comes nearest at 4.36 eV, where ε is −1.8 + 7.1i across c and 3.9 + 9.2i along c."]}, "run_times": {"this_property": ["r²SCAN single point with independent-particle optics (10 atoms, 294 k-points, 147-point k-mesh for the optics, 152 bands, k·p interpolation between the k-points): 73 s on 4 vCPUs (AMD EPYC)."]}}